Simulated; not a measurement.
{"formula": "VFeAlC", "space_group": "P-3m1", "property": "magnetocrystalline anisotropy and orbital moments", "method": {"name": "r²SCAN with spin–orbit coupling, in the projected form, by second variation, summed by tetrahedra", "program": "dft", "known_error": "On 20 ferromagnetic metals in our tests, given their measured structures and orders, it had the measured easy direction for 16 and the anisotropy constant within a factor of two for 10, but another order can reverse its sign. r²SCAN has no unique form for spins that can tilt. On 60 random magnets with small cells, in the DFT code but with smearing, older PAW data and coarser k-meshes, the spin–orbit part in its multicollinear form, which we trust less, differed from the projected form's by a median of 21%, and had the other sign for 6. In the projected form, second variation came within 10% of self-consistent runs for 56 of the 58 of those that had both."}, "notes": ["These values belong to the calculated collinear order, which may well not be the real one, and another order would have others.", "The anisotropy is for 0 K, and includes the dipolar energy. We haven't tested the orbital moments against measurements.", "An element's sites are numbered as they come in the structure.", "The remaining notes are on the crystal's structure and ground state.", "r²SCAN puts the magnetic metals Cr, Fe and Co too low in energy beside many of their compounds, so one that has been made can seem unstable, most of all where that element is among its competing phases.", "r²SCAN can give a metal moments that are too large, or that the real one lacks, and can choose the wrong order."], "caution": "The crystal's structure or ground state is in some doubt; see the notes after the results.", "structure": {"cell": {"a": 2.849, "c": 12.759}, "sites": [["V", "2d", "1/3", "2/3", 0.0895], ["Fe", "2d", "1/3", "2/3", 0.4187], ["Al", "2d", "1/3", "2/3", 0.7421], ["C", "1a", 0, 0, 0], ["C", "1b", 0, 0, 0.5]], "relaxed_in": "r²SCAN", "starting_structure": "a guess, made by putting other elements into a known structure and scaling its cell"}, "values": {"anisotropy_constant_MJ_per_m3": -0.83, "anisotropy_energy_meV_per_magnetic_atom": -0.23, "easy_plane_at_right_angles_to": "c", "direction_is_clear_of_the_k_point_error": true, "orbital_moments_μB": {"spins along c": {"V": -0.002, "Fe": 0.011, "C2": -0.002}, "spins along a": {"V": 0.0, "Fe": 0.018, "C2": -0.002}}}, "ground_state": {"method": "r²SCAN", "program": "dft", "energy_above_hull_meV_per_atom": 166, "magnetic_order": "antiferromagnetic", "kind_of_order_is_decided_in_this_method": false}, "notes_on_the_results": {"notes": ["In the calculated order, spins are parallel out to 10.27 Å, and opposed in all of the Fe–Fe pairs at 10.81 Å and in none at 10.98 Å. The real crystal's pattern can be another.", "Spin–orbit coupling is added to the collinear state by second variation. In r²SCAN the spin moments within atomic spheres are V ±0.14, Fe ±1.70, C2 ±0.08 μB.", "The spins lie in the plane at right angles to c. Along c they cost 0.234 meV per magnetic atom more, so K = −0.83 MJ/m³, to within about 0.02 from the k-points and how they are summed.", "In meV per magnetic atom, the energy along a less that along c is made of −0.163 from spin–orbit coupling in second variation with smearing, −0.009 from removing the smearing and −0.061 from the dipolar fields between the atoms (without a sample's shape). Half the change in each element's spin–orbit energy is V +0.003, Fe −0.167, Al +0.002, C +0.000. That splits what two elements cause together equally between them, and would add up to the first part if second order were exact.", "Orbital moments are means over a site's atoms, projected on orthogonalised (Löwdin) atomic orbitals, in second variation, and positive where parallel to the atom's spin.", "The dipolar part is summed over the spin density of the run without spin–orbit coupling. It leaves out each atom's field on itself, taking an atom to be all the points that lie nearest to it.", "In its projected form, r²SCAN sees the spin density only along the direction that is being tested, so a tilt of the spins away from that direction has no exchange field.", "The finest k-mesh has 2,704 points. The directions' energies are summed on it by tetrahedra, which have no smearing but converge more slowly with the k-mesh. The density, the spin and orbital moments and the elements' shares have a Gaussian smearing of 0.1 eV. The PAW data and the cutoff, of 561 eV, are the defaults of the DFT code.", "The remaining notes are on the crystal's structure and ground state.", "The magnetic order is undecided, since the lowest states are too close to rank with confidence."]}, "run_times": {"this_property": ["r²SCAN single point (16 atoms, 338 k-points, spin-polarised): 40 s on 4 vCPUs (Intel Xeon).", "NumPy and SciPy, dipolar sum over the spin density: 11 s on 4 vCPUs (Intel Xeon).", "r²SCAN single point with force-theorem magnetic anisotropy, continued from the converged state, 2 runs (16 atoms, 338 k-points, spin-polarised): 2.2 min and 8.0 min (2,704-point k-mesh for the non-self-consistent bands) on 4 vCPUs (Intel Xeon).", "Together these used 44 vCPU-minutes."]}}